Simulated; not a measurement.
{"subject": "Segregation of O as an interstitial to the coincidence interface of C54 TiSi2(001) with two sheets of graphene", "series": ["Guests as interstitials at the coincidence interface of C54 TiSi2(001) with two sheets of graphene, in which the guest changes", "O as an interstitial at the interfaces of TiSi2 (C54), in which the other material or the faces that meet changes"], "method": "Plane-wave PAW r²SCAN+rVV10, at a cutoff of 540 eV, with no spin–orbit coupling, zero-point energy or entropy. The periodic cell has 111 sites and one guest for every 0.59 nm² of the interface, 8.2 Å from its images. Its size is fixed, and its second interface, whose atoms are held, is 16.0 Å away across the TiSi2. The learned potential PET-MAD proposed forms at the interface from 66 starts. r²SCAN+rVV10 relaxed 6 of those forms, mostly the likeliest to be lowest. The perfect crystal, in a cell of 96 sites, was searched likewise. The potential also started the guest on the host's sites, with that atom pushed into a hole or onto the face, and in further holes. Forms that DFT found lower from those are included. Throughout, the perfect crystal included, the guest is an added atom. It may prefer another sort of site, which isn't compared here. A guest beside a vacancy wasn't tried, and a large one may lie lower there. Nor was it tried on the sites of the C or inside that, where it may lie lower. Relaxations ran to 0.015 eV/Å, looser than the program's default, on 6 k-points with a Gaussian smearing of 0.25 eV. Each energy is a single point on 41 k-points, at a smearing of 0.15 eV, with a search for lower electronic states, extrapolated to no smearing. In those the program solves a few k-points and interpolates to the rest, which isn't its default, and the search's trials take a coarser mesh. The other cells' meshes are about as dense. The other methods are such single points on r²SCAN+rVV10's lowest structures, scaled to their own volume of TiSi2: rev-vdW-DF2 (510 eV, lengths × 1.0059) and RPBE+D4 (510 eV, lengths × 0.9936). Neighbours are an element's atoms up to 1.25 times as far as its nearest. A segregation energy is a form's energy less that of the guest's lowest form in the perfect crystal, so a negative one means that the interface binds it. Whether the guest would dissolve or precipitate isn't tested.", "known_errors": "In our tests on 6 cases at interfaces, twice the area moved the lowest segregation energy by 0.04 eV on average (8% of the mean size, and at most 0.11 eV), and the change in the work of separation by 0.07 eV on average (8% of the mean size, and at most 0.18 eV). Harder searches on other potentials found a form over 0.05 eV lower, in the bulk or at the interface, in none of 20 random cases, and on the faces in 4 of 20. None of those tests had a compound wire or SiO2. An added guest in a conducting compound has many forms. ", "lab_check": "Too few measurements could be compared to pass or fail our segregation energies at interfaces. Against the only one, a loosely measured enthalpy at Al's interface with Al₂O₃, r²SCAN bound the guest too weakly, by 57% of the measured size.", "clean_interface": {"method": "r²SCAN+rVV10", "surface_cells_of_wire_and_partner": [1, 4], "angle_between_their_shortest_lattice_vectors_deg": 0.1, "wire_strain_percent": 0, "partner_principal_strains_percent": [-2.8, -3.4], "wire_thickness_A": 16.0, "partner_thickness_A": 6.6, "wire_atoms_in_a_full_layer": 9, "wire_atoms_added_at_the_interface": 0, "wires_outer_layers": [{"atoms": 1, "spacing_from_the_partners_first_layer_A": 2.15}, {"atoms": 8, "spacing_from_the_partners_first_layer_A": 3.26}], "pairs_across_the_interface": {"Si-C": {"shortest_A": 3.19}, "Ti-C": {"shortest_A": 2.44, "within_2.83_A": {"pairs_per_nm2": 10.2, "mean_A": 2.48}}}, "parted_face": "The faces keep the interface's own arrangement or number of atoms, so they aren't both perfect.", "work_of_adhesion_against_a_perfect_face_J_m2": 0.44, "work_of_parting_one_layer_within_the_wire_J_m2": 3.76, "found_by": "learned potentials' searches over translations and the number of the wire's formula units, with the lowest forms relaxed in r²SCAN+rVV10. The orientation and termination were chosen, and the interface was kept sharp.", "antisites": "The clean interface already has Si on a site of the crystal's Ti (2.0 Å from the plane). Sites here are named by their atoms in the clean cell. So a guest or vacancy in such an atom's place is really on the other sublattice, and its binding includes that antisite's removal, while the other element in its place restores the crystal's order."}, "in_the_perfect_crystal": [{"form": "interstitial", "r²SCAN+rVV10": {"nearest_site_of_the_clean_cell_A": 1.43, "guest_to_neighbours_A": {"Si": [1.75, 1.75], "Ti": [1.93, 2.34, 2.34]}, "guest_Voronoi_volume_A3": 9.4, "largest_move_of_the_host_A": 0.37, "guest_Bader_charge_e": -1.71}}, {"form": "interstitial", "r²SCAN+rVV10": {"nearest_site_of_the_clean_cell_A": 1.26, "guest_to_neighbours_A": {"Si": [1.68, 1.68], "Ti": [2.23, 2.24]}, "guest_Voronoi_volume_A3": 9.7, "largest_move_of_the_host_A": 0.45, "guest_Bader_charge_e": -1.77, "above_the_lowest_eV": 0.05}}], "at_the_interface": [{"form": "interstitial, 0.9 Å from the plane", "such_places_per_nm2": 1.7, "r²SCAN+rVV10": {"nearest_site_of_the_clean_cell_A": 1.65, "guest_to_neighbours_A": {"Si": [1.75, 1.76], "Ti": [2.07]}, "guest_Voronoi_volume_A3": 12.3, "largest_move_of_the_host_A": 0.25, "guest_Bader_charge_e": -1.65, "segregation_energy_eV": -2.79}}, {"form": "interstitial, 0.7 Å from the plane", "such_places_per_nm2": 1.7, "r²SCAN+rVV10": {"nearest_site_of_the_clean_cell_A": 1.35, "guest_to_neighbours_A": {"Si": [1.64], "Ti": [1.91]}, "guest_Voronoi_volume_A3": 14.8, "largest_move_of_the_host_A": 0.35, "guest_Bader_charge_e": -1.48, "segregation_energy_eV": -2.51}}, {"form": "interstitial, 0.8 Å from the plane", "such_places_per_nm2": 1.7, "r²SCAN+rVV10": {"nearest_site_of_the_clean_cell_A": 1.56, "guest_to_neighbours_A": {"Si": [1.71, 1.85], "Ti": [2.13]}, "guest_Voronoi_volume_A3": 13.1, "largest_move_of_the_host_A": 0.61, "guest_Bader_charge_e": -1.63, "segregation_energy_eV": -2.31}}, {"form": "interstitial, 0.8 Å from the plane", "such_places_per_nm2": 1.7, "r²SCAN+rVV10": {"nearest_site_of_the_clean_cell_A": 1.46, "guest_to_neighbours_A": {"Si": [1.74, 1.81], "Ti": [2.11]}, "guest_Voronoi_volume_A3": 12.3, "largest_move_of_the_host_A": 0.3, "guest_Bader_charge_e": -1.65, "segregation_energy_eV": -2.08}}, {"form": "interstitial, 0.6 Å from the plane", "such_places_per_nm2": 1.7, "r²SCAN+rVV10": {"nearest_site_of_the_clean_cell_A": 1.58, "guest_to_neighbours_A": {"Si": [1.69], "Ti": [1.92, 2.06]}, "guest_Voronoi_volume_A3": 12.9, "largest_move_of_the_host_A": 0.37, "guest_Bader_charge_e": -1.51, "segregation_energy_eV": -1.98}}, {"form": "interstitial, 0.6 Å from the plane", "such_places_per_nm2": 1.7, "r²SCAN+rVV10": {"nearest_site_of_the_clean_cell_A": 1.69, "guest_to_neighbours_A": {"Si": [1.66], "Ti": [1.87]}, "guest_Voronoi_volume_A3": 14.2, "largest_move_of_the_host_A": 0.44, "guest_Bader_charge_e": -1.44, "segregation_energy_eV": -1.97}}], "lowest_form": {"segregation_energy_eV": {"r²SCAN+rVV10": -2.79, "rev-vdW-DF2": -2.56, "RPBE+D4": -2.85}, "agreement": "The methods agree on the sign. In r²SCAN+rVV10, rev-vdW-DF2 and RPBE+D4 the interface binds the guest. They span 0.29 eV, or 10% of the largest."}, "cohesion": {"method": "The cell is parted between its two materials by 13 Å of vacuum, with a dipole correction, and relaxed. The change in the work of separation is the guest's energy on the faces less that in its lowest form at the interface (Rice and Wang's measure), so a positive one strengthens it and a negative one embrittles it. This is ideal brittle parting, with no plasticity, and it matters only as far as the guest gathers there. r²SCAN+rVV10 relaxed 8 of the potential's forms on the faces. The two materials stay joined at the cell's second interface.", "lab_check": "This sort missed its lab check, of the sign of a guest's effect on adhesion. With the guest in the lowest form that counted on either face, r²SCAN (in some cases r²SCAN+rVV10) had the right sign in 12 of 13 cases where it lowers a measured adhesion, and in 6 of 11 where it raises one (3 of 11 before we found values on oxides' faces unsound, and stopped counting them). With the guest kept on the wire's face those were 9 of 13 and 9 of 11. Most of the measurements are loose, and a bare face can be far more reactive than a real one.", "doubts": ["Some of these results are doubtful; see the notes after them."], "with_the_guest_on_the_face_of_the_wire": {"form": "added, 0.6 Å beyond the outermost plane of the face of TiSi2, near a site of Si, whose atom it has pushed out", "r²SCAN+rVV10": {"site_without_the_guest": {"neighbours": "3 Si at a mean 2.78 Å and 4 Ti at a mean 2.63 Å"}, "guest_to_the_pushed_atom_A": 4.24, "guest_off_that_site_A": 1.31, "guest_to_neighbours_A": {"Ti": [1.93, 1.96, 1.97]}, "largest_move_of_the_host_but_for_the_pushed_atom_A": 2.37, "guest_Bader_charge_e": -1.28, "change_in_work_function_eV": 0.16, "segregation_energy_eV": -3.43}, "change_in_work_of_separation_eV_per_guest": {"r²SCAN+rVV10": -0.64, "rev-vdW-DF2": -0.68, "RPBE+D4": -0.81}, "at_this_coverage": {"r²SCAN+rVV10": {"J_m2": -0.17, "percent_of_the_clean_work": -31.2}}, "agreement": "The methods agree on the sign. In r²SCAN+rVV10, rev-vdW-DF2 and RPBE+D4 it lowers the work of separation of the interface. They span 0.17 eV, or 21% of the largest."}, "with_the_guest_on_the_face_of_the_other_material": {"form": "added, 1.8 Å beyond the outermost plane of the face of C", "r²SCAN+rVV10": {"guest_to_neighbours_A": {"C": [1.45, 1.45]}, "largest_move_of_the_host_A": 0.63, "guest_Bader_charge_e": -0.85, "change_in_work_function_eV": 0.83, "segregation_energy_eV": 2.2}, "change_in_work_of_separation_eV_per_guest": {"r²SCAN+rVV10": 5.0, "rev-vdW-DF2": 4.72, "RPBE+D4": 4.61}, "at_this_coverage": {"r²SCAN+rVV10": {"J_m2": 1.36, "percent_of_the_clean_work": 243.4}}, "agreement": "The methods agree on the sign. In r²SCAN+rVV10, rev-vdW-DF2 and RPBE+D4 it raises the work of this parting, which isn't the easiest. They span 0.39 eV, or 8% of the largest."}, "notes_on_the_results": {"doubts": ["In a form that counts on the faces, the pushed Si atom lies 4.2 Å from the guest. So they're nearly two separate defects, which may gain more by parting further than was allowed.", "The host's moves on the faces count from a stored cell, which moves by up to 1.5 Å with no guest.", "So its faces are metastable, and the value of a guest that disturbs them is unsure by up to about 0.4 eV."]}}, "structure": {"about": "The lowest form at the interface, relaxed in r²SCAN+rVV10, in Å, from the guest outwards. The interface is normal to z.", "cell": [[7.103, 4.125, 0.0], [-7.145, 4.125, 0.0], [0.772, -0.391, 22.646]], "atoms": "O 0.00 0.00 0.00; Si -1.22 0.95 -0.82; Si 1.58 -0.18 -0.75; Ti -0.99 -1.65 -0.76; C -0.13 0.58 2.68; C 1.05 -0.11 2.59; C -1.32 -0.11 2.63; Si 1.45 2.51 -1.08; Si -1.02 -0.31 -2.91; C 1.07 -1.48 2.57; C -1.30 -1.48 2.53; C -0.15 1.96 2.64; Si 1.28 0.93 -2.93; C 2.23 0.58 2.41; Si 1.25 -3.04 -0.72; C -0.12 -2.17 2.58; Si -3.30 -0.32 -0.66; Ti 1.40 -1.69 -2.88; C -2.51 0.58 2.54; Ti 3.37 1.43 0.34; Ti -1.00 2.43 -2.79; C 1.04 2.65 2.61; C 2.23 1.96 2.49; C -1.33 2.64 2.51; C 2.25 -2.17 2.47; C -2.52 1.95 2.43; C -2.49 -2.17 2.39; Ti 3.63 -1.80 -0.72; C 3.43 -0.11 2.28; Si -0.92 -3.00 -2.93; C -0.12 -3.55 2.57; C 3.44 -1.49 2.31; C -3.70 -0.10 2.51; Si -3.39 0.96 -2.85; C -3.69 -1.48 2.45; Si 3.70 -0.42 -2.92; Ti -3.39 -1.76 -2.84; Si 0.15 -1.04 -5.02; Si 5.08 0.21 -1.07; C 4.62 0.58 2.34; Si 0.17 1.75 -5.00; Ti -2.21 0.33 -5.02; C -4.88 0.58 2.55; Ti 2.55 0.34 -5.01; C -0.21 0.63 5.81; C -0.21 -0.74 5.81; Si -2.18 -2.40 -5.00; C 0.97 1.32 5.81; C 0.98 -1.43 5.82; C -1.40 1.32 5.78; C -1.39 -1.43 5.77; Si 2.62 -2.40 -5.01; C 2.16 0.63 5.78; C 2.17 -0.74 5.79; Ti 0.20 -3.79 -5.01; C 5.81 -0.11 2.46; C -2.58 -0.74 5.75; C -2.59 0.63 5.77; Si -5.65 -0.18 -2.94; C 0.96 2.69 5.83; C -1.41 2.70 5.77; C -1.38 -2.80 5.75; C 0.99 -2.80 5.84; C -6.07 -0.11 2.61; C -0.23 3.38 5.81; C 3.35 1.32 5.74; C -0.19 -3.49 5.81; C 3.36 -1.43 5.76; Si -4.59 -1.08 -5.01; C -3.77 -1.43 5.75; C -3.78 1.32 5.78; Si 4.92 -1.07 -4.97; Ti 0.18 0.35 -7.13; C 4.54 0.63 5.72; C 4.54 -0.74 5.73; Si 0.23 -2.39 -7.13; Si -2.21 -1.06 -7.13; Si 2.53 -1.06 -7.13; Si -2.17 1.73 -7.13; C -4.95 -0.74 5.81; C -4.96 0.63 5.83; Si 0.13 3.08 -7.13; Si 2.58 1.73 -7.13; Ti -4.57 0.34 -7.13; Ti 4.93 0.33 -7.12; Ti -1.41 -0.04 9.13; Si 0.84 -1.38 9.18; Si 1.07 1.29 9.18; Si 1.41 -0.34 -9.24; Si -1.05 1.02 -9.25; Ti -1.00 -1.72 -9.25; Ti 1.36 2.40 -9.25; Si -1.30 -2.83 9.17; Si -1.55 2.76 9.17; Ti 3.33 -0.05 9.13; Si -3.34 -0.34 -9.24; Si -3.67 1.28 9.18; Si 3.71 1.02 -9.24; Si -0.99 3.79 -9.25; Si -3.89 -1.39 9.17; Ti -3.39 2.40 -9.25; Si -5.80 1.02 -9.25; Ti -6.17 -0.04 9.12; Si -0.21 -0.71 11.28; Ti -0.24 2.01 11.23; Si 2.12 0.62 11.28; Si -2.62 0.62 11.28; Ti 2.15 -2.11 11.23; Ti -2.60 -2.11 11.24; Si -0.23 -3.51 11.27; Si 4.53 -0.72 11.28; Si -4.96 -0.72 11.27"}, "run_times": ["r²SCAN+rVV10 stresses of the perfect crystal, for its lattice, in the DFT code (6 atoms): 131 s on 16 vCPUs (AMD EPYC).", "relaxations with the learned potential PET-MAD, which propose the guest's sites, 4 runs (96 to 111 atoms): 156 to 525 s each on 16 vCPUs (AMD EPYC).", "r²SCAN+rVV10 relaxation, 35 runs (96 to 112 atoms): 99 to 3,034 s each on 8 vCPUs (AMD EPYC, Intel Xeon).", "r²SCAN+rVV10 single point, with a search for lower electronic states, in the DFT code, 14 runs (96 to 112 atoms): 331 to 1,533 s each on 8 vCPUs (AMD EPYC, Intel Xeon).", "rev-vdW-DF2 stresses of the perfect crystal, for its lattice, in the DFT code (6 atoms): 64 s on 16 vCPUs (AMD EPYC).", "rev-vdW-DF2 single point, with a search for lower electronic states, in the DFT code, 8 runs (96 to 112 atoms): 227 to 1,176 s each on 8 vCPUs (AMD EPYC, Intel Xeon).", "RPBE+D4 stresses of the perfect crystal, for its lattice, in the DFT code (6 atoms): 67 s on 16 vCPUs (AMD EPYC).", "RPBE+D4 single point, with a search for lower electronic states, in the DFT code, 8 runs (96 to 112 atoms): 232 to 1,114 s each on 8 vCPUs (AMD EPYC, Intel Xeon)."]}